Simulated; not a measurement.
{"formula": "Mg5Ni", "space_group": "C2/m", "property": "electric field gradients and quadrupole couplings", "method": {"name": "r²SCAN", "program": "our DFT code", "known_error": "In our tests on 74 crystals, 83 quadrupole couplings of various elements lay typically 10% from the measured ones, and within 25% four times in five, though small ones can be far off."}, "notes": ["The gradients are for atoms at rest. Vzz is the tensor's principal value of largest size. A coupling is the size of eQVzz/h, for the isotope's tabulated quadrupole moment Q (Stone, IAEA, INDC(NDS)-0833, 2021). A site's number counts its element's sites in the structure's order.", "The gradient at Ni is less sure than the known error says. In our repeats of gradients over 0.3 × 10²¹ V/m² that passed our other checks, our DFT code's and VASP's sizes differed by over a quarter at 17 of 48 sites of Ni and 12 of 44 of Ir, against 4% of all others."], "caution": "Some of these results are doubtful; see the notes after them.", "values": {"sites": {"Mg1": {"Vzz_1e21_V_per_m2": -0.34, "asymmetry": 0.9, "Vzz_axis": "along b (towards a neighbouring Mg)", "isotope": "25Mg", "quadrupole_coupling_size_MHz": 1.64, "highest_NQR_line_MHz": 0.442}, "Mg2": {"Vzz_1e21_V_per_m2": 0.62, "asymmetry": 0.59, "Vzz_axis": "at 88° to its shortest bond (to Ni)", "isotope": "25Mg", "quadrupole_coupling_size_MHz": 2.97, "highest_NQR_line_MHz": 0.84}, "Mg3": {"Vzz_1e21_V_per_m2": 0.79, "asymmetry": 0.39, "Vzz_axis": "at 88° to its shortest bond (to Ni)", "isotope": "25Mg", "quadrupole_coupling_size_MHz": 3.78, "highest_NQR_line_MHz": 1.1}, "Ni": {"Vzz_1e21_V_per_m2": -1.23, "asymmetry": 0.73, "isotope": "61Ni", "quadrupole_coupling_size_MHz": 4.84, "highest_NQR_line_MHz": 2.62}}}, "structure": {"cell": {"a": 10.591, "b": 3.218, "c": 7.225, "beta": 110.32}, "sites": [["Mg", "2a", 0, 0, 0], ["Mg", "4i", 0.3361, 0, 0.2067], ["Mg", "4i", 0.3606, 0, 0.6378], ["Ni", "2c", 0, 0, 0.5]], "relaxed_in": "r²SCAN", "starting_structure": "a calculated one from the Alexandria database"}, "ground_state": {"method": "r²SCAN", "program": "our DFT code", "energy_above_hull_meV_per_atom": 40, "magnetic_order": "none"}, "notes_on_the_results": {"notes": ["At Ni, a coarser mesh of k-points may change the gradient by up to a quarter, or by 0.04 × 10²¹ V/m² where it is small.", "Where the asymmetry is near 1, Vzz's sign and axis say little."]}, "run_times": {"this_property": ["Our DFT code, r²SCAN single point with electric field gradients, 2 runs (6 atoms): 13 s (1,760 k-points) and 22 s (3,528 k-points) on 16 vCPUs (AMD EPYC)."]}}